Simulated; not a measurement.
{"formula": "LaMg2Zn4", "space_group": "I4/mmm", "property": "optical response and colour of a metal", "method": {"name": "r²SCAN", "program": "dft", "known_error": "In our tests on 21 metals, its reflectance near 633 nm missed the measured one by 4 percentage points in the median, but by 19 to 28 in copper, TiN and AuAl₂, and in an earlier test by 38 in VN."}, "notes": ["The spectrum is that of independent particles, without local fields or spin–orbit coupling. The free electrons' damping isn't calculated, but taken as 0.1 eV. The transitions between bands are smeared by 0.1 eV, and their lifetimes, which would smooth peaks and dips, are left out.", "A reflectance is a flat surface's at normal incidence, and the colour is that of its mirror reflection in daylight. They and ε are means over polarisations. The film is free-standing and has that mean ε, and the sunlight is AM1.5G. The sphere is far smaller than the wavelength, and a value for a range is a mean over photon energy.", "r²SCAN misplaces the f levels of La, so the transitions from or to them are unreliable.", "The lowest plasmon is taken as the first energy at which ε₁ rises through zero with an ε₂ under 2, or under 5 if that zero is sharp. The strongest peak of energy loss can lie far higher. Over 8 eV ε₁ often grazes zero, so the plasmon can be many eV wide, and another zero could have counted. Its energy hasn't been tested against measurement."], "structure": {"cell": {"a": 6.968, "c": 5.58}, "sites": [["La", "2a", 0, 0, 0], ["Mg", "4d", 0, 0.5, 0.25], ["Zn", "8h", 0.3131, 0.3131, 0]], "relaxed_in": "r²SCAN", "starting_structure": "a calculated one from the Alexandria database"}, "values": {"unscreened_plasma_energy_of_free_electrons_eV": 4.3, "least_unscreened_plasma_energy_over_polarisations_eV": 3.97, "polarisation_of_plasmon_and_onset": "along c", "lowest_plasmon_eV": 11.76, "interband_onset_eV": null, "reflectance_percent": {"450 nm": 70, "550 nm": 75, "633 nm": 73, "650 nm": 72}, "permittivity_at_633_nm": {"ε1": -19, "ε2": 34}, "interband_ε2": {"0.5 eV": 66, "0.75 eV": 59, "1 eV": 47, "1.25 eV": 43, "1.5 eV": 47, "2 eV": 32, "3 eV": 11, "5 eV": 4.1}, "plasmonic_quality_−ε1/ε2_at_633_nm": 0.55, "colour_CIELAB": {"L*": 89, "a*": -2, "b*": 3, "C*": 3}, "sunlight_absorbed_by_an_opaque_piece_percent": 30, "daylight_through_a_10_nm_film_percent": 14, "width_of_hyperbolic_range_eV": 0.0, "absorption_of_a_small_sphere_in_water_um2_per_um3": {"400 to 700 nm": 11, "700 to 1350 nm": 3.1}, "mean_interband_ε2_from_800_to_2500_nm": 52}, "ground_state": {"method": "r²SCAN", "program": "dft", "energy_above_hull_meV_per_atom": 36, "magnetic_order": "none"}, "notes_on_the_results": {"notes": ["The free electrons' plasma energy is 4.30 eV (4.0 across c and 4.9 along c). The plasmon is given for light polarised along c, where the crystal conducts best. That polarisation's ε₁ first rises through zero at 1.10 eV, but with an ε₂ of 34 that is too damped to count as a plasmon. The lowest zero that is sharp, or has little loss, is the plasmon at 11.76 eV.", "For light polarised along c, the ε₂ of the transitions between bands is already over 1 at 0.3 eV, the lowest energy that is looked at, so no onset is given. A clear window, in which it stays under 1 just above the plasmon, is looked for only where the plasmon lies under 5 eV.", "At 633 nm, depending on the polarisation, it reflects 74% across c and 70% along c, a contrast of 5 points by the unrounded values.", "The absorption of a small sphere of it in water has no strong, clear peak between 0.5 and 5 eV, but rises to 126 μm² per μm³ by 5 eV. The sphere's plasmon needs ε₁ near −3.5 and a small ε₂.", "From 0.54 eV to 1.01 eV, ε₁ is negative for one polarisation and positive for another, and that is the widest of several such stretches. But to count as hyperbolic it has to be larger in size than ε₂ in both, and no such range is 0.05 eV wide. Within that stretch it comes nearest at 0.61 eV, where ε is 3.0 + 77i across c and −39 + 74i along c."]}, "run_times": {"this_property": ["r²SCAN single point with independent-particle optics (7 atoms, 8×8×8 k-mesh, 52 empty bands, k·p interpolation between the k-points): 7.4 min on 4 vCPUs (AMD EPYC)."]}}